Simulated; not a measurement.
{"formula": "Rb2Ag2ZrSe3S", "space_group": "P1", "property": "band gap", "method": {"name": "HSE06, without phonons or spin–orbit coupling, but for the values that name the coupling", "program": "dft", "known_error": "In our tests on nine compounds of Cu with an early transition metal, HSE06 was usually too wide, by 0.3 eV on average, and in two such oxides of Ag it was within 0.25."}, "notes": ["Coordinates of k are in the reciprocal axes of the conventional cell."], "values": {"band_gap_eV": 2.66, "gap_type": "indirect", "valence_top_at": "zone-boundary point k = (0.5, 0, 0)", "conduction_bottom_at": "Γ", "least_direct_gap_eV": 3.01, "least_direct_gap_at": "zone-boundary point k = (0.5, 0, 0)", "band_gap_with_spin_orbit_eV": 2.65}, "structure": {"cell": {"a": 6.141, "b": 6.158, "c": 7.515, "alpha": 65.92, "beta": 90.05, "gamma": 89.41}, "sites": [["Rb", "1a", 0, 0, 0], ["Rb", "1a", 0.4675, 0.504, -0.0031], ["Ag", "1a", 0.2334, 0.5029, 0.5058], ["Ag", "1a", 0.747, 0.9927, 0.5075], ["Zr", "1a", 0.7352, 0.4965, 0.5035], ["Se", "1a", 0.4981, 0.8463, 0.2847], ["Se", "1a", 0.5024, 0.1504, 0.7249], ["Se", "1a", 0.9717, 0.3717, 0.2808], ["S", "1a", 0.9589, 0.6122, 0.7144]], "relaxed_in": "r²SCAN+rVV10", "starting_structure": "a calculated one from the Open Quantum Materials Database"}, "ground_state": {"method": "r²SCAN+rVV10", "program": "dft", "energy_above_hull_meV_per_atom": 24, "band_gap_eV": 2.16, "magnetic_order": "none"}, "notes_on_the_results": {"notes": ["The gap with spin–orbit coupling is HSE06's, less the 0.01 eV that the coupling takes from the gap in r²SCAN on this structure."]}, "run_times": {"this_property": ["HSE06 single point with band energies (9 atoms, 36 k-points, bands at 8 k-points): 29 s on 16 vCPUs (AMD EPYC).", "r²SCAN single point (9 atoms, 36 k-points): 14 s on 4 vCPUs (AMD EPYC).", "r²SCAN single point (9 atoms, 160 k-points): 12 s on 16 vCPUs (AMD EPYC).", "r²SCAN single point with band energies (9 atoms, 36 k-points, bands at 154 k-points): 18 s on 16 vCPUs (AMD EPYC).", "r²SCAN single point with band energies (9 atoms, 36 k-points, bands at 21 k-points): 14 s on 4 vCPUs (AMD EPYC).", "r²SCAN+SOC single point with band energies (9 atoms, 36 k-points, with a search for the band edges over many further k-points): 73 s on 16 vCPUs (AMD EPYC).", "Together these used 37 vCPU-minutes.", "Of these, the runs added for a study of the band edges with spin–orbit coupling (methods run: r²SCAN, r²SCAN+SOC) used 29 vCPU-minutes.", "A calculation may also rest on runs that weren't added for it."]}}